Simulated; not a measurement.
{"formula": "CsKGeBr4", "space_group": "I4mm", "property": "orbital make-up of the electronic states", "method": {"name": "r²SCAN+rVV10, with Löwdin's projections of the states", "program": "our DFT code", "known_error": "In our tests on 61 crystals, our DFT code and VASP agreed within 0.05 eV on a centre and 1 point on a share nine times in ten, but another choice of orbitals often changes a share by 10 to 60% of itself, and typically moves a centre by 0.1 eV, or by 0.3 for an early metal's d and 0.7 for a metal's p."}, "notes": ["Our DFT code projects the states on free atoms' orbitals, made orthogonal by Löwdin's method, and our own script averages over energy, so counts and shares are approximate.", "A shell's centre is the mean energy of the middle 80% of its filled states, over all its element's atoms, and its marks are the means around their 10% and 90% points. Its count includes its share of the bonds, so a formally empty shell has one too.", "Energies are from the valence-band top, and states are counted down to −17 eV. A shell may have gaps between its marks, so its centre is a mean and needn't be a level. Weight in a distant band can pull a mark far out, and the centre too.", "The shares of the highest filled and the lowest empty state are means over any states that are degenerate with them. Those within 0.3 eV can differ, since a flatter band nearby can outweigh that state.", "The rest of the states lies in shells that aren't named, such as most elements' outer s, or in no orbital, as between the atoms. Most metals' empty p shells aren't projected on, so their neighbours' counts and shares take in part of that weight.", "The empty d shell of Cs isn't projected on, so the other atoms' shares take in part of that weight.", "These states are calculated without spin–orbit coupling, which would split Br 4p and Cs 5p.", "The remaining notes are on the crystal's structure and ground state.", "The gap of a halide in r²SCAN+rVV10 is typically 25 to 35% too narrow, by our tests."], "structure": {"cell": {"a": 5.424, "c": 17.201}, "sites": [["Cs", "2a", 0, 0, 0], ["K", "2a", 0, 0, 0.2795], ["Ge", "2a", 0, 0, 0.6447], ["Br", "2a", 0, 0, 0.4703], ["Br", "2a", 0, 0, 0.7989], ["Br", "4b", 0, 0.5, 0.1475]], "relaxed_in": "r²SCAN+rVV10", "starting_structure": "a calculated one from the Alexandria database"}, "values": {"filled_shells": {"Cs 5p": {"electrons_per_atom": 6.0, "centre_eV": -8.25, "lower_mark_eV": -8.3, "upper_mark_eV": -8.2}, "K 3p": {"electrons_per_atom": 6.0, "centre_eV": -14.09, "lower_mark_eV": -14.2, "upper_mark_eV": -14.0}, "Ge 4s": {"electrons_per_atom": 1.9, "centre_eV": -7.0, "lower_mark_eV": -10.8, "upper_mark_eV": -1.1}, "Ge 4p": {"electrons_per_atom": 1.7, "centre_eV": null, "lower_mark_eV": null, "upper_mark_eV": -2.5}, "Br 4p": {"electrons_per_atom": 5.5, "centre_eV": -2.85, "lower_mark_eV": -4.8, "upper_mark_eV": -1.9}}, "shares_within_0.3_eV_of_the_valence_band_top_percent": {"Br 4p": 56, "Ge 4s": 32, "Ge 4p": 9, "the rest": 3}, "shares_within_0.3_eV_of_the_conduction_band_bottom_percent": {"Ge 4p": 77, "Br 4p": 7, "Ge 4s": 1, "the rest": 15}, "shares_of_the_highest_filled_state_percent": {"Br 4p": 60, "Ge 4s": 36, "Ge 4p": 2, "the rest": 2}, "shares_of_the_lowest_empty_state_percent": {"Ge 4p": 80, "Br 4p": 4, "the rest": 17}}, "ground_state": {"method": "r²SCAN+rVV10", "program": "our DFT code", "energy_above_hull_meV_per_atom": 50, "magnetic_order": "none"}, "notes_on_the_results": {"notes": ["Part of Ge 4p lies far down, among the s bands, which pull its lower mark down to −15.4 eV, and can pull its centre too, which comes out at −5.60 eV, so neither is given as a value.", "The highest energy at which Cs 5p holds most of the states is −8.10 eV, with no empty range between that and the next filled states. The highest energy at which K 3p holds most of the states is −13.95 eV, and the next band begins 4.50 eV above that."]}, "run_times": {"this_property": ["Our DFT code, r²SCAN+rVV10 single point with density of states (7 atoms, 5×5×5 k-mesh, 11×11×11 k-mesh for the density of states): 23 s on 16 vCPUs (Intel Xeon)."]}}